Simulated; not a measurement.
{"formula": "Ba3S4I2", "space_group": "C2/c", "property": "point defect", "of": {"defect": "Br on I's site"}, "method": {"name": "r²SCAN+rVV10 supercell at one k-point, searched from several starting structures in PBEsol, corrected for its size, and set against HSE06's band edges", "program": "VASP 6.6.1, with our DFT code for the band edges and the permittivity, and pydefect 0.10.1 for the correction"}, "notes": ["Charges from +2 to −4 were calculated, in a supercell of 54 atoms whose images lie 10.1 Å apart. There, at one mean-value k-point, away from Γ, VASP relaxed 24 defect structures with PBEsol, and then, with r²SCAN+rVV10, the best at each charge that the defect held. A relaxation stops, often at its first step in the second functional, once it is predicted to gain under 4 meV more in the first or 8 meV in the second, and that gain is counted. One that runs out of steps may have up to 50 meV left. The size correction (after Kumagai and Oba) uses a static permittivity of 8.4 to 9.7 by axis.", "An electron that might trap itself beside it wasn't sought. Only the nearest neighbours are listed, so longer bonds may be left out.", "The remaining notes are on the crystal's structure and ground state.", "The gap in r²SCAN+rVV10 is typically 20 to 30% too narrow, by our tests."], "caution": "Some of these results are doubtful; see the notes after them.", "structure": {"cell": {"a": 14.568, "b": 10.126, "c": 8.216, "beta": 101.91}, "sites": [["Ba", "4e", 0, 0.1776, 0.25], ["Ba", "8f", 0.1725, 0.4114, 0.7408], ["S", "8f", 0.0335, 0.4078, 0.9959], ["S", "8f", 0.2014, 0.2901, 0.4001], ["I", "8f", 0.1328, 0.0983, 0.9239]], "relaxed_in": "r²SCAN+rVV10", "starting_structure": "a calculated one from the Open Quantum Materials Database"}, "values": {"stable_charges": null, "transition_levels": null, "formation_energy_with_fermi_level_at_valence_band_top_eV": null, "formation_energy_with_fermi_level_in_mid_gap_eV": null}, "ground_state": {"method": "r²SCAN+rVV10", "program": "our DFT code", "energy_above_hull_meV_per_atom": 0, "magnetic_order": "none"}, "notes_on_the_results": {"notes": ["The band edges are HSE06's, by our DFT code, 3.3 eV apart. Aligned by the mean electrostatic potential, HSE06's valence-band top lies 0.44 eV below r²SCAN+rVV10's, and its conduction-band bottom 0.33 eV above r²SCAN+rVV10's, whose gap is 2.48 eV with the supercell's settings. These values leave out spin–orbit coupling, which hardly changes the ground state's gap. Unless it is said below, a deep level stays put while those edges move, so its depth changes by that edge's shift.", "The defect's levels aren't settled, since at a charge of −4 the whole cell rearranged. Started from the same rearrangement, the perfect supercell gains nothing that matters in PBEsol, so the rearrangement is the defect's own, and reaches too far for this cell.", "The study goes on without counting those runs of the defect, so none of the numbers below is settled. As the Fermi level rises through the gap, the defect's charge goes from +1 to 0, then −2, then −3, then −4. (+1/0) lies 0.37 eV above the valence-band top and 2.88 eV below the conduction-band bottom: its hole traps itself on a bonded pair of S that were 2.09 Å apart. That comes from the closed shell's own orbital, counted from the band edge, which avoids the self-interaction that spreads such a carrier. This level moves with that edge, so HSE06's shift is no part of its depth. This study doesn't try the perfect crystal, which may trap a hole as deeply by itself. (0/−2) lies 2.05 eV above the valence-band top and 1.21 eV below the conduction-band bottom. It takes more than one electron at once (negative U), and there the charge −1 lies 0.22 eV higher. (−2/−3) lies 2.51 eV above the valence-band top and 0.74 eV below the conduction-band bottom. (−3/−4) lies 2.61 eV above the valence-band top and 0.64 eV below the conduction-band bottom.", "At a charge of 0, it has 5 Ba at 3.38 to 3.97 Å and 5 S at 3.54 to 4.21 Å, where I had 5 Ba at 3.52 to 3.88 Å and 5 S at 3.55 to 4.30 Å. At a charge of −2, it has 5 Ba at 3.33 to 3.87 Å and 5 S at 3.56 to 4.36 Å, where I had 5 Ba at 3.52 to 3.88 Å and 5 S at 3.55 to 4.30 Å. At a charge of −3, with one unpaired electron and 87% of the atoms' spin on two S, it has 5 Ba at 3.40 to 3.88 Å and 5 S at 3.63 to 4.26 Å, where I had 5 Ba at 3.52 to 3.88 Å and 5 S at 3.55 to 4.30 Å. At a charge of −4, it has 4 Ba at 3.32 to 3.54 Å and 5 S at 3.71 to 4.14 Å, where I had 5 Ba at 3.52 to 3.88 Å and 5 S at 3.55 to 4.30 Å (of which 1 Ba is now 4.23 Å away), and 2 S atoms have moved 0.7 Å off their sites. At a charge of +1 the defect has the trapped hole. It is shared by two S that were already bonded, and hold 41% of its orbital each. Their bond shortens from 2.09 to 1.99 Å. The first S's 4 bonds to Ba, of 3.14 to 3.26 Å, lengthen by between 0.08 and 0.16 Å.", "Formation energy, not settled: 0.09 eV with the Fermi level in mid-gap (−0.28 eV at the valence-band top and −3.71 eV at the conduction-band bottom), with chemical potentials, counted from the elements at 0 K, of −1.51 eV for Br and −0.90 eV for I, in equilibrium with solid BaS from the Materials Project, solid BaS₃ from the Materials Project and solid BaIBr from the Materials Project. By these energies the crystal can't form from I₂ at 1000 K and 1 bar (−1.06 eV for I), so the growth that needs the least of that gas is taken, whether or not it is the best. Where the energy is below zero, the defect would form until it had moved the Fermi level.", "At a charge of −2 the defect can capture a hole from the valence-band top, which frees 1.83 eV. Its luminescence isn't settled, since with the atoms held the charge of −1 didn't stay on the defect, so these numbers are only for information. The atoms then move, by 7.4 amu^½ Å in mass-weighted distance, and give 0.76 eV to phonons, so the emission peaks at 1.07 eV. Of that relaxation, 0.07 eV is the correction for the cell's size, mostly for the ions' polarisation beyond it. The motion and its forces are only those within the cell. By the forces that set off that motion, the phonons' mean energy is 15 meV, and so the Huang–Rhys factor is 51. That makes the band 0.25 eV wide at half its height in the cold, and 0.47 eV at 300 K. The two states' parabolas cross 0.38 eV up, which is the classical barrier to capture without light. Any error in HSE06's gap passes into these energies. This capture is at the level (−1/−2), 1.83 eV above the valence-band top and 1.42 eV below the conduction-band bottom. That isn't among the levels above, since the state at a charge of −1 misses being stable by 0.22 eV where it comes nearest. In that state, with one unpaired electron and 88% of the atoms' spin on two S, it has 5 Ba at 3.36 to 3.87 Å and 5 S at 3.55 to 4.29 Å, where I had 5 Ba at 3.52 to 3.88 Å and 5 S at 3.55 to 4.30 Å.", "At a charge of −4 at least one starting structure didn't settle, or rearranged the whole cell, and is left out.", "These further numbers aren't settled. Another state at a charge of −4 isn't counted, since the whole cell rearranged. If it is counted, then by r²SCAN+rVV10's own states, at 0, −1, −2, −3 and −4, without the trapped one, (−2/−4) lies 0.97 eV below the conduction-band bottom."], "on_the_method": {"known_error": "This sort of defect wasn't checked systematically, but donors' levels deeper than 0.1 eV were 0.4 eV from measured ones on average, and anion vacancies' 0.6 eV; formation energies were 0.5 eV off for Schottky and Frenkel pairs, nearly all in halides, and a like calculation of neutral oxygen vacancies was 0.8 eV off."}}, "run_times": {"this_property": ["Our DFT code, r²SCAN single point (18 atoms, 18 k-points): 14 s on 4 vCPUs (AMD EPYC).", "Our DFT code, r²SCAN single point (18 atoms, 72 k-points): 11 s on 16 vCPUs (AMD EPYC).", "Our DFT code, r²SCAN single point with band energies, 3 runs (18 atoms, 18 k-points): from 10 s (bands at 17 k-points) to 17 s (bands at 68 k-points) on 16 vCPUs (AMD EPYC), summing to 41 s.", "Our DFT code, HSE06 single point with band energies (18 atoms, 18 k-points, bands at 2 k-points): 2.5 min on 32 vCPUs (AMD EPYC).", "Our DFT code, r²SCAN single point with band energies (18 atoms, 36 k-points, bands at 4 k-points): 23 s on 4 vCPUs (AMD EPYC).", "Our DFT code, r²SCAN DFPT Γ-point phonons, permittivity and Born charges with their ground state (18 atoms, 30 k-points, further k-points of its own for the field's response): 71 s on 16 vCPUs (AMD EPYC).", "pydefect, finite-size charge corrections, 39 runs: 2 to 5 s each on 4 vCPUs (AMD EPYC), summing to 1.9 min.", "Its runs, timed or not, include those on the perfect crystal, and any on an element, but not those behind its hull of competing phases."]}}